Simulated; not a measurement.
{"formula": "Dy2O2(CN2)", "space_group": "P-3m1", "property": "electronic permittivity and Born charges", "method": {"name": "HSE06 perturbation theory, with the ions held, on the structure from r²SCAN", "program": "our DFT code", "known_error": "In our tests of HSE06 on 19 crystals without moments, the electronic permittivity was typically 2% from the measured one, and at worst 35% too low, but no tested crystal had 4f in the core."}, "notes": ["The indices and the reflectance, at normal incidence, hold well below the gap and above the vibrations, and the polarisability is by Clausius and Mossotti's relation. A single permittivity is a mean over directions, and the single index and the reflectance follow from the mean electronic permittivity. The principal indices are listed lowest first, and the birefringence is their spread.", "Tensors have x along a and y in the plane of a and b, and a Born tensor is that of the atom at its site's listed position, with a row for each direction of the field.", "The structure's stability wasn't tested in HSE06.", "The remaining notes are on the crystal's structure and ground state.", "Dy is calculated as trivalent, with its 4f electrons held in the core, so their moment and levels are left out. Its PAW file is pslibrary's, regenerated with an added f projector that was set by agreement with VASP.", "The gap in r²SCAN is usually too narrow, but the 4f levels that are left out, above all Pr's and Tb's, can really lie inside a wide gap, and make the real one narrower still."], "structure": {"cell": {"a": 3.705, "c": 8.156}, "sites": [["Dy", "2d", "1/3", "2/3", 0.3229], ["C", "1a", 0, 0, 0], ["O", "2d", "1/3", "2/3", 0.6026], ["N", "2c", 0, 0, 0.1504]], "relaxed_in": "r²SCAN", "starting_structure": "a calculated one from the Materials Project"}, "values": {"electronic_permittivity": 3.69, "refractive_index": 1.92, "principal_refractive_indices": [1.819, 1.819, 2.107], "birefringence": 0.289, "reflectance_below_the_gap": 0.099, "electronic_polarisability_Å3_per_formula_unit": 10.9, "electronic_permittivity_tensor": [[3.31, 0, 0], [0, 3.31, 0], [0, 0, 4.44]], "born_charges_e": [{"site": "Dy", "mean": 3.85, "tensor": [[3.77, 0, 0], [0, 3.77, 0], [0, 0, 4.01]]}, {"site": "C", "mean": 1.66, "tensor": [[-0.09, 0, 0], [0, -0.09, 0], [0, 0, 5.15]]}, {"site": "O", "mean": -2.57, "tensor": [[-2.5, 0, 0], [0, -2.5, 0], [0, 0, -2.69]]}, {"site": "N", "mean": -2.11, "tensor": [[-1.22, 0, 0], [0, -1.22, 0], [0, 0, -3.89]]}]}, "ground_state": {"method": "r²SCAN", "program": "our DFT code", "energy_above_hull_meV_per_atom": 0, "magnetic_order_without_4f_moments": "none"}, "run_times": {"this_property": ["Our DFT code, HSE06 single point (7 atoms, 36 k-points): 13 s on 16 vCPUs (Intel Xeon).", "Our DFT code, HSE06 DFPT permittivity and Born charges with their ground state (7 atoms, 36 k-points, 36-point k-mesh for the field's response in a reduced basis, 560-point k-mesh for the sum of the electric susceptibility, 4×4×4 k-mesh for the exact exchange in that response): 11 min on 32 vCPUs (Intel Xeon).", "Together these used 5.7 vCPU-hours."]}}